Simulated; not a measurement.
{"formula": "Mg2Ni3As", "space_group": "P6_3/mmc", "property": "electric field gradients and quadrupole couplings", "method": {"name": "r²SCAN", "program": "our DFT code", "known_error": "In our tests on 74 crystals, none a known magnet or with a U, 83 quadrupole couplings lay typically 10% from the measured ones, but small ones can be far off, and in four salts with nearly degenerate d orbitals Fe's Mössbauer splittings were mostly 1.6 to 3 times too large."}, "notes": ["The gradients are for atoms at rest. Vzz is the tensor's principal value of largest size. A coupling is the size of eQVzz/h, for the isotope's tabulated quadrupole moment Q (Stone, IAEA, INDC(NDS)-0833, 2021).", "The gradient at Ni is less sure than the known error says. In our repeats of gradients over 0.3 × 10²¹ V/m² that passed our other checks, our DFT code's and VASP's sizes differed by over a quarter at 17 of 48 sites of Ni and 12 of 44 of Ir, against 4% of all others.", "The gradients are those of the magnetic state, whose order, uneven filling of the orbitals or slight distortion can give a site a gradient or an asymmetry that the structure's symmetry forbids. Where it makes a site's atoms differ, the largest is given. An NQR line leaves out the hyperfine field of that order, which would split it."], "caution": "Some of these results are doubtful; see the notes after them.", "values": {"sites": {"Mg": {"Vzz_1e21_V_per_m2": -1.39, "asymmetry": 0.0, "isotope": "25Mg", "quadrupole_coupling_size_MHz": 6.67, "highest_NQR_line_MHz": 2.0}, "Ni": {"Vzz_1e21_V_per_m2": 2.98, "asymmetry": 0.77, "isotope": "61Ni", "quadrupole_coupling_size_MHz": 11.7, "highest_NQR_line_MHz": 6.39}, "As": {"Vzz_1e21_V_per_m2": -5.88, "asymmetry": 0.0, "Vzz_axis": "along c", "isotope": "75As", "quadrupole_coupling_size_MHz": 44.2, "highest_NQR_line_MHz": 22.1}}}, "structure": {"cell": {"a": 4.976, "c": 7.485}, "sites": [["Mg", "4f", "1/3", "2/3", 0.0635], ["Ni", "6h", 0.8288, 0.6576, 0.25], ["As", "2a", 0, 0, 0]], "relaxed_in": "r²SCAN", "starting_structure": "a guess, made by putting other elements into another crystal's structure, and relaxing or resizing it with learned potentials"}, "ground_state": {"method": "r²SCAN", "program": "our DFT code", "energy_above_hull_meV_per_atom": 0, "magnetic_order": "antiferromagnetic", "kind_of_order_is_decided_in_this_method": false}, "notes_on_the_results": {"notes": ["By Löwdin's projections, As's p orbital along the axis of Vzz holds 1.37 electrons, and the two across it 1.42 each on average. These counts move charge from anions to cations, so they compare only between sites with like neighbours, and to about 0.03 electron. In our tests an imbalance of under 0.2 electron followed the gradient poorly.", "At Mg and Ni, a coarser mesh of k-points may change the gradient by up to a quarter, or by 0.04 × 10²¹ V/m² where it is small.", "The remaining notes are on the crystal's structure and ground state.", "Learned potentials relaxed some other structures of this formula and put them higher, and DFT didn't calculate them, so one may still be lower.", "The magnetic order is undecided, since the lowest states are too close to rank with confidence. Only some starts reach its moments, and DFT often gives such a metal moments that the real one lacks, so this one's may not be real."]}, "run_times": {"this_property": ["Our DFT code, r²SCAN single point with electric field gradients, 2 runs (12 atoms, spin-polarised): 74 s (700 k-points) and 1.7 min (1,521 k-points) on 16 vCPUs (Intel Xeon).", "Our DFT code, r²SCAN single point (12 atoms, 700 k-points, spin-polarised): 62 s on 16 vCPUs (Intel Xeon).", "Together these used 64 vCPU-minutes."]}}